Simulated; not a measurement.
{"formula": "Ca2CoRh2", "space_group": "Immm", "property": "altermagnetism and spin splitting", "method": {"name": "r²SCAN", "program": "dft", "known_error": "Its classing of a given order agreed with a second analysis for all 137 antiferromagnets in our tests, so it is as sure as the calculated order and structure."}, "notes": ["The remaining notes are on the crystal's structure and ground state.", "r²SCAN puts the magnetic metals Cr, Fe and Co too low in energy beside many of their compounds, so one that has been made can seem unstable, most of all where that element is among its competing phases.", "r²SCAN can give a metal moments that are too large, or that the real one lacks, and can choose the wrong order."], "structure": {"cell": {"a": 4.01, "b": 5.496, "c": 8.952}, "sites": [["Ca", "4i", 0, 0, 0.2967], ["Co", "2b", 0, 0.5, 0.5], ["Rh", "4g", 0, 0.261, 0]], "relaxed_in": "r²SCAN", "starting_structure": "a calculated one from the Alexandria database"}, "values": {"is_altermagnet": false, "largest_spin_moment_within_a_sphere_μB": 2.14}, "ground_state": {"method": "r²SCAN", "program": "dft", "energy_above_hull_meV_per_atom": 42, "magnetic_order": "antiferromagnetic"}, "notes_on_the_results": {"notes": ["In the calculated order, spins are parallel out to 5.50 Å, and opposed in all of the Co–Co pairs at 5.62 Å and in none at 6.80 Å. The real crystal's pattern can be another.", "It isn't an altermagnet, since a translation takes one spin's atoms to the other's, which makes the two spins' bands the same at every k-point. None of the orders that were searched is one."]}}